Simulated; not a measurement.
{"formula": "GdY2Mg3Ru2Pt", "space_group": "Amm2", "property": "magnetic ground state among collinear orders", "method": {"name": "r²SCAN", "program": "dft", "known_error": "On compounds whose moments are Gd's in our tests, it told rightly whether a magnet has a net moment or is an antiferromagnet in 74 of 88, and gave a net moment to 14 of the 68 antiferromagnets. Its competing phases and elements may have used any of our builds. Put on one zero, their energies agreed within 0.13 meV per atom in nine of ten, but about one magnetic run in fifty ended in another state."}, "notes": ["The moments are spins alone, and a site's is that within a sphere whose radius is about 0.4 of its atom's shortest bond.", "The values with spin–orbit coupling rest on a further run, with no atom moved and the spins started along c. All the others leave it out.", "r²SCAN can choose the wrong magnetic order in a metal."], "caution": "Some of these results are doubtful; see the notes after them.", "values": {"magnetic_order": "antiferromagnetic", "kind_of_order_is_decided_in_this_method": false, "net_moment_μB_per_formula_unit": 0.0, "site_moments_μB": {"Gd": [7.1, -7.1], "Ru": [0.15, -0.15]}, "with_spin_orbit": {"sizes_of_spin_moments_μB": {"Gd": 7.08, "Ru": 0.15}}, "without_it_on_the_same_k_points": {"sizes_of_spin_moments_μB": {"Gd": 7.1, "Ru": 0.15}}, "list_of_orders": [{"order": "the ground state's order (spins opposed in none of the Gd–Gd pairs at 4.06 Å, all at 7.26 Å and none at 7.28 Å)", "energy_meV_per_magnetic_atom": -1.5}, {"order": "spins opposed in none of the Gd–Gd pairs at 4.06 Å, half at 7.26 Å and all at 7.28 Å", "energy_meV_per_magnetic_atom": -0.8}, {"order": "parallel spins", "energy_meV_per_magnetic_atom": 0}, {"order": "spins opposed in all of the Gd–Gd pairs at 4.06 Å, half at 7.26 Å and all at 7.28 Å", "energy_meV_per_magnetic_atom": 2.3}]}, "structure": {"cell": {"a": 4.061, "b": 12.565, "c": 7.285}, "sites": [["Gd", "2a", 0, 0, 0], ["Y", "4d", 0, 0.2088, 0.3737], ["Mg", "2b", 0.5, 0, 0.3374], ["Mg", "4e", 0.5, 0.1231, 0.7032], ["Ru", "4e", 0.5, 0.166, 0.0803], ["Pt", "2a", 0, 0, 0.5802]], "relaxed_in": "r²SCAN", "starting_structure": "a calculated one from the Open Quantum Materials Database"}, "ground_state": {"method": "r²SCAN", "program": "dft", "energy_above_hull_meV_per_atom": 0}, "notes_on_the_results": {"notes": ["By their coarse meshes of k-points, the list's energies can be several meV off.", "The magnetic order is undecided, since the lowest states are too close to rank with confidence. One of them has a net moment of 7.0 μB per formula unit, and the values are for another. Spins are parallel out to 4.06 Å, and opposed in all of the Gd–Gd pairs at 7.26 Å and in none at 7.28 Å. The spins form alternating (010) layers, 6.3 Å apart.", "This is the lowest state found from six collinear starts. The list's distances and energies, per Gd, are from rougher runs with fewer k-points, on the structure relaxed from parallel spins. With the full k-points, and relaxed only where that promised a gain, this state lies 0.9 meV per Gd below parallel spins. Relaxing this order promised next to no gain, so its structure is the one to which the parallel start relaxed. The list leaves out further states, from +3.8 up."]}}